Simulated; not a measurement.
{"material": "amorphous SiO₂/largely crystalline HfO₂ with an oxide layer of 50% Al and 50% Ga", "family": "dipole layers between amorphous silica and largely crystalline hafnia", "design": {"dopant": "Ga", "codopant": "Al", "share": 50}, "added_cations_1e14_per_cm2": {"Al": 3.63, "Ga": 3.63}, "method": "Learned potentials made this structure. NEP89 quenched the two films, and PET-MAD relaxed them, and then, with every mass set to 25 u, melted the middle of the stack at 5000 K, held it at 3200 K for 4.5 ps, cooled it to 1400 K in 9 ps and then to 100 K, and relaxed it. r²SCAN at 500 eV (PAW, Γ point, dipole correction) then relaxed it for up to 12 steps, towards 0.12 eV/Å. Atoms tagged 0 stayed where the potentials put them, and those tagged 2 moved as one body. The undoped stacks' and crystalline oxides' values were calculated beforehand in the DFT code, with the same PAW files. A threshold shift is the vacuum step of a blank, which is the same stack with a layer of HfO₂, less this stack's.", "check_against_measurements": "This method missed its check: for six elements, differences between mean shifts were 0.32 V off, where 0.25 was allowed and predicting no change gives 0.44. That supports a large change's direction, and not its size. The other quantities are unchecked. Measured with Al alone, in other stacks: +40 mV for each 10¹⁴/cm² (Suarez-Segovia et al., IEEE Electron Device Letters), and +0.12 V for 0.56 nm of its oxide (Zheng et al., IEEE Transactions on Electron Devices, 2022). No measured shift was compared for Ga.", "limits": "There is no silicon channel, gate metal or fixed charge, and the layer was put at the interface by hand. The potentials have no explicit long-range electrostatics. PET-MAD's energies favour large dipoles more than r²SCAN's do, so it probably exaggerates differences between layers. The slab's free faces can set its gap. The melt's height is fixed by an assumed volume for each oxide, which the added thickness mostly repeats.", "note": "This is one small glass. Its step scatters from glass to glass by 0.6 to 1.2 V, depending on the layer, so only the mean of many is a prediction. A state's shares are as the DFT code divides it among the atoms, and another division would give other shares.", "zero_of_the_shifts": "The blank only adds HfO₂ to HfO₂, which should shift nothing, yet its vacuum step lies 0.26 ± 0.05 V from that of the stack with no layer, for an unknown cause. So the zero of these shifts is unsure by about that much, and those from the blank were mostly more negative than the measured ones.", "threshold_shift_of_all_cells_V": {"mean": 0.173, "standard_error": 0.076, "cells": 128, "mean_from_the_stack_with_no_layer": 0.437}, "r2SCAN": {"vacuum_step_hafnia_less_silica_eV": -1.391, "slab_gap_eV": 4.184, "highest_filled_state_shares": {"O": 0.94, "Si": 0.0, "Hf": 0.05, "Ga": 0.0, "Al": 0.0}, "lowest_empty_state_shares": {"O": 0.39, "Si": 0.0, "Hf": 0.61, "Ga": 0.0, "Al": 0.0}, "threshold_shift_V": -0.285, "largest_force_left_eV_per_angstrom": 0.103, "dopants": {"Al": {"effective_coordination_number": 4.3, "oxygen_bond_angstrom": 1.815, "share_of_its_oxygens_on_Si": 0.07, "share_of_its_oxygens_on_Hf": 0.87}, "Ga": {"effective_coordination_number": 3.87, "oxygen_bond_angstrom": 1.842, "share_of_its_oxygens_on_Si": 0.36, "share_of_its_oxygens_on_Hf": 0.57}}, "Si_O_Si_bridges": 44, "oxygens_on_one_Si": 8, "O_O_bonds": 0}, "structure_from_the_learned_potentials": {"cell_angstrom": [10.5, 10.5, 29.0], "elements": "O O O O Si O O Si Si Si O O Si O O O O Si Si O O O O O Si Si O Si O O O O O Si Si Si O Si Si Si Si O O O O O O Si O O O O O O O O O O Si Si Si O O Si O O Si O O O Si O O O Hf O O Hf O O O Hf O O Hf O Hf Hf O O O O Hf Hf Hf O O O Hf Hf O O O O O O O Hf Hf Hf Hf O O Hf Hf O O O O Hf O O Hf Hf O Hf O Hf O O O Hf O O O O O O Hf O O O O O Ga O Al O O Al Ga O Al O O O O O Ga Al O O O Ga", "tags": "01001011111001110110111010011010100000000111001001101010000100000110111021211212122221222112111221122222221111111222111112112112121212122222121111111111111111111111", "positions_angstrom": [[6.782, 2.084, 7.666], [10.104, 7.541, 12.784], [2.41, 1.189, 8.464], [6.141, 0.869, 5.426], [7.5, 7.273, 16.396], [6.708, 7.78, 6.695], [5.882, 7.424, 12.243], [0.085, 1.152, 11.655], [0.233, 5.544, 9.89], [6.916, 8.725, 12.179], [2.79, 3.558, 12.329], [4.824, 8.987, 5.547], [7.979, 6.825, 7.113], [5.001, 2.105, 12.166], [4.431, 6.168, 10.161], [1.188, 6.681, 10.634], [10.348, 5.186, 8.348], [2.492, 0.393, 9.882], [8.171, 7.063, 9.99], [9.706, 1.882, 8.069], [1.529, 1.164, 10.935], [10.416, 0.068, 12.772], [9.314, 6.044, 10.493], [5.014, 4.557, 7.863], [5.282, 0.777, 11.246], [10.426, 5.354, 6.733], [1.465, 5.712, 6.281], [1.243, 3.952, 12.051], [2.086, 9.371, 9.521], [2.702, 5.34, 8.559], [0.798, 4.133, 10.505], [10.083, 3.88, 6.176], [0.154, 2.701, 12.523], [9.359, 0.531, 8.903], [7.016, 2.098, 6.053], [4.957, 0.007, 6.155], [5.346, 5.989, 5.605], [6.513, 0.741, 8.523], [1.21, 9.049, 8.187], [5.143, 7.518, 6.214], [9.977, 2.309, 6.522], [7.881, 8.408, 10.87], [2.168, 7.826, 12.891], [6.906, 5.826, 16.908], [9.336, 6.486, 6.237], [7.905, 10.429, 8.542], [3.901, 0.29, 10.607], [2.366, 6.455, 7.432], [0.948, 1.643, 6.187], [5.98, 10.053, 12.005], [6.2, 1.231, 10.01], [7.331, 5.355, 7.302], [0.917, 5.333, 12.833], [8.602, 1.874, 5.713], [4.124, 3.568, 10.104], [1.222, 7.476, 7.977], [6.362, 3.542, 5.653], [3.753, 7.246, 7.078], [2.174, 0.802, 6.867], [5.629, 6.148, 11.266], [5.979, 4.816, 6.583], [10.334, 9.829, 8.462], [5.356, 10.391, 7.752], [4.13, 4.898, 9.18], [1.809, 9.721, 6.839], [5.276, 4.784, 12.138], [4.311, 3.517, 11.728], [3.577, 0.885, 6.047], [9.48, 0.994, 10.472], [6.884, 6.096, 10.234], [0.989, 6.923, 12.258], [8.545, 7.534, 8.433], [7.662, 5.57, 21.747], [9.779, 3.808, 19.424], [2.41, 6.689, 22.044], [0.189, 10.105, 18.424], [3.432, 4.614, 16.086], [9.412, 1.438, 22.045], [3.601, 0.265, 17.265], [7.66, 8.096, 21.555], [8.522, 1.733, 14.363], [4.16, 4.106, 23.144], [4.152, 2.849, 21.561], [5.91, 8.062, 23.507], [2.41, 1.44, 22.045], [6.943, 4.355, 19.184], [5.912, 6.688, 22.039], [4.159, 9.355, 23.142], [2.413, 5.255, 23.574], [9.268, 5.35, 17.535], [4.041, 5.601, 18.71], [0.657, 8.096, 21.558], [7.638, 6.208, 19.054], [4.168, 0.56, 19.098], [3.821, 3.907, 19.594], [5.913, 5.254, 23.567], [0.658, 2.846, 21.562], [6.21, 3.276, 15.864], [4.874, 9.109, 16.579], [5.911, 1.438, 22.044], [9.411, 2.811, 23.515], [2.408, 8.062, 23.513], [5.91, 0.002, 23.57], [2.411, 0.004, 23.571], [4.16, 0.323, 21.751], [7.66, 2.846, 21.559], [1.148, 2.388, 17.418], [0.367, 5.451, 19.043], [7.783, 2.586, 19.397], [0.659, 2.274, 19.277], [4.136, 7.604, 19.341], [3.643, 7.67, 17.272], [9.403, 6.589, 19.966], [0.66, 9.351, 23.142], [7.661, 9.35, 23.14], [9.411, 0.001, 23.572], [5.962, 1.494, 19.834], [3.258, 2.345, 15.469], [5.958, 6.897, 19.927], [9.748, 9.073, 16.989], [6.289, 8.058, 15.726], [7.661, 0.321, 21.753], [10.302, 5.692, 15.83], [7.326, 1.324, 15.832], [9.41, 8.059, 23.51], [1.054, 8.713, 19.561], [1.563, 6.86, 15.476], [7.662, 4.104, 23.14], [8.267, 10.316, 16.621], [9.409, 5.253, 23.569], [4.315, 2.757, 18.074], [0.661, 4.103, 23.146], [2.556, 1.548, 19.926], [5.909, 2.814, 23.512], [2.176, 6.897, 19.915], [0.661, 0.32, 21.752], [0.662, 5.568, 21.753], [2.409, 2.813, 23.517], [9.412, 6.687, 22.04], [4.152, 8.098, 21.557], [9.374, 1.418, 19.939], [4.159, 5.572, 21.752], [8.047, 2.594, 17.34], [1.883, 4.078, 19.579], [9.627, 9.12, 13.545], [8.002, 7.915, 17.836], [3.671, 0.702, 15.557], [2.898, 9.39, 19.554], [5.254, 9.271, 18.556], [7.647, 4.219, 16.525], [2.784, 6.162, 16.754], [8.946, 7.302, 15.622], [4.56, 3.312, 16.365], [7.817, 9.045, 13.461], [0.214, 9.263, 15.149], [0.669, 3.838, 15.056], [1.287, 5.089, 17.229], [8.729, 4.486, 15.084], [9.702, 3.052, 14.293], [1.918, 3.43, 16.24], [0.413, 7.555, 18.038], [3.307, 9.542, 15.048], [5.478, 0.457, 15.58], [1.876, 8.461, 14.581]]}, "structure_after_r2SCAN": {"cell_angstrom": [10.5, 10.5, 29.0], "elements": "O O O O Si O O Si Si Si O O Si O O O O Si Si O O O O O Si Si O Si O O O O O Si Si Si O Si Si Si Si O O O O O O Si O O O O O O O O O O Si Si Si O O Si O O Si O O O Si O O O Hf O O Hf O O O Hf O O Hf O Hf Hf O O O O Hf Hf Hf O O O Hf Hf O O O O O O O Hf Hf Hf Hf O O Hf Hf O O O O Hf O O Hf Hf O Hf O Hf O O O Hf O O O O O O Hf O O O O O Ga O Al O O Al Ga O Al O O O O O Ga Al O O O Ga", "tags": "01001011111001110110111010011010100000000111001001101010000100000110111021211212122221222112111221122222221111111222111112112112121212122222121111111111111111111111", "positions_angstrom": [[6.782, 2.084, 7.666], [10.13, 7.441, 12.643], [2.41, 1.189, 8.464], [6.141, 0.869, 5.426], [7.817, 6.498, 16.32], [6.708, 7.78, 6.695], [5.894, 7.434, 12.245], [0.166, 0.955, 11.614], [0.174, 5.395, 9.903], [6.967, 8.707, 12.202], [2.735, 3.521, 12.284], [4.824, 8.987, 5.547], [7.979, 6.825, 7.113], [4.982, 2.102, 12.142], [4.435, 6.176, 10.144], [1.217, 6.424, 10.636], [10.348, 5.186, 8.348], [2.561, 0.351, 9.853], [8.173, 7.046, 9.991], [9.706, 1.882, 8.069], [1.591, 1.105, 10.893], [10.652, -0.192, 12.683], [9.286, 5.99, 10.476], [5.014, 4.557, 7.863], [5.318, 0.765, 11.258], [10.426, 5.354, 6.733], [1.465, 5.712, 6.281], [1.148, 3.759, 12.034], [2.128, 9.34, 9.495], [2.702, 5.34, 8.559], [0.651, 3.945, 10.499], [10.083, 3.88, 6.176], [0.152, 2.445, 12.483], [9.359, 0.531, 8.903], [7.016, 2.098, 6.053], [4.957, 0.007, 6.155], [5.346, 5.989, 5.605], [6.513, 0.741, 8.523], [1.21, 9.049, 8.187], [5.143, 7.518, 6.214], [9.977, 2.309, 6.522], [7.907, 8.393, 10.878], [2.252, 7.351, 12.865], [7.225, 5.071, 16.848], [9.336, 6.486, 6.237], [7.905, 10.429, 8.542], [3.965, 0.222, 10.593], [2.366, 6.455, 7.432], [0.948, 1.643, 6.187], [6.063, 10.074, 12.047], [6.22, 1.23, 10.013], [7.331, 5.355, 7.302], [0.701, 5.086, 12.859], [8.602, 1.874, 5.713], [4.106, 3.564, 10.091], [1.222, 7.476, 7.977], [6.362, 3.542, 5.653], [3.753, 7.246, 7.078], [2.174, 0.802, 6.867], [5.613, 6.157, 11.27], [5.979, 4.816, 6.583], [10.334, 9.829, 8.462], [5.356, 10.391, 7.752], [4.13, 4.898, 9.18], [1.809, 9.721, 6.839], [5.221, 4.79, 12.131], [4.271, 3.509, 11.714], [3.577, 0.885, 6.047], [9.502, 0.892, 10.488], [6.871, 6.101, 10.242], [0.952, 6.659, 12.238], [8.545, 7.534, 8.433], [7.981, 4.577, 21.644], [10.118, 2.806, 19.309], [2.729, 5.696, 21.94], [0.58, 9.319, 18.399], [3.725, 3.782, 15.968], [9.731, 0.445, 21.942], [3.834, -0.646, 17.25], [7.979, 7.104, 21.452], [8.86, 0.948, 14.343], [4.479, 3.113, 23.04], [4.471, 1.856, 21.457], [6.23, 7.069, 23.403], [2.729, 0.448, 21.942], [7.42, 3.474, 18.823], [6.231, 5.695, 21.935], [4.478, 8.362, 23.038], [2.732, 4.262, 23.47], [9.592, 4.522, 17.519], [4.394, 4.631, 18.682], [0.976, 7.103, 21.454], [7.996, 5.401, 18.944], [4.485, -0.423, 19.05], [4.12, 2.939, 19.513], [6.232, 4.261, 23.464], [0.977, 1.854, 21.459], [6.514, 2.442, 15.887], [5.152, 8.243, 16.479], [6.23, 0.445, 21.94], [9.73, 1.818, 23.412], [2.727, 7.07, 23.41], [6.229, -0.991, 23.467], [2.73, -0.989, 23.468], [4.479, -0.67, 21.648], [7.979, 1.853, 21.456], [1.404, 1.529, 17.253], [0.7, 4.461, 18.978], [8.134, 1.656, 19.291], [0.969, 1.226, 19.103], [4.45, 6.617, 19.228], [3.993, 6.732, 17.162], [9.771, 5.656, 19.879], [0.979, 8.358, 23.039], [7.98, 8.358, 23.037], [9.73, -0.992, 23.468], [6.276, 0.572, 19.742], [3.523, 1.506, 15.406], [6.278, 5.947, 19.839], [10.05, 8.331, 16.95], [6.623, 7.281, 15.619], [7.98, -0.672, 21.65], [10.565, 4.925, 15.798], [7.592, 0.491, 15.738], [9.729, 7.066, 23.406], [1.36, 7.786, 19.474], [1.787, 6.146, 15.387], [7.981, 3.111, 23.037], [8.528, 9.499, 16.569], [9.729, 4.26, 23.466], [4.608, 1.853, 17.971], [0.98, 3.11, 23.043], [2.847, 0.554, 19.826], [6.229, 1.821, 23.408], [2.455, 5.923, 19.794], [0.98, -0.673, 21.649], [0.982, 4.575, 21.65], [2.728, 1.82, 23.414], [9.732, 5.694, 21.937], [4.471, 7.105, 21.454], [9.653, 0.441, 19.84], [4.479, 4.579, 21.649], [8.395, 1.644, 17.257], [2.191, 3.069, 19.454], [9.761, 8.963, 13.532], [8.32, 7.12, 17.78], [3.915, -0.132, 15.572], [3.217, 8.398, 19.481], [5.56, 8.336, 18.453], [7.916, 3.379, 16.689], [3.038, 5.35, 16.528], [9.272, 6.549, 15.565], [4.84, 2.474, 16.298], [7.91, 8.961, 13.488], [0.427, 8.721, 15.112], [0.964, 3.129, 14.947], [1.604, 4.276, 17.137], [8.961, 3.711, 15.173], [9.908, 2.371, 14.32], [2.189, 2.614, 16.119], [0.694, 6.772, 17.904], [3.559, 8.731, 15.024], [5.715, -0.362, 15.581], [2.03, 7.813, 14.589]]}, "run_times": ["melt and quench of 2 cells with the learned potential PET-MAD, 64 runs (164 atoms): 2,013 to 5,082 s each on 4 vCPUs (AMD EPYC, Intel Xeon).", "r²SCAN relaxation, 128 runs (164 atoms): 107 to 628 s each on 16 vCPUs (AMD EPYC, Intel Xeon).", "HSE06 single point, 4 runs (164 atoms): 346 to 918 s each on 16 vCPUs (AMD EPYC, Intel Xeon)."]}